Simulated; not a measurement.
{"formula": "Y3Ni2Si4", "space_group": "C2/m", "property": "relaxed structure and formation energy", "method": {"name": "r²SCAN", "program": "dft", "known_error": "On alloys and other crystals with few anions or none in our tests, it missed measured formation enthalpies by 0.05 eV per atom and volumes by 1.5% on average. Its competing phases and elements may have used any of our builds. Put on one zero, their energies agreed within 0.13 meV per atom in nine of ten, but about one magnetic run in fifty ended in another state."}, "notes": ["A learned potential took the relaxation's first steps, and DFT finished it. No distortion of lower symmetry was looked for, except any that an order of spins or orbitals brings, so the crystal may be unstable against one.", "The hull is built from a list of measured and predicted phases of these elements, in the same method. Most of those were relaxed by a learned potential and then loosely by DFT, which in a few left the potential's cell as it was.", "In our tests the cohesive energies of 22 transition metals missed by 0.4 eV per atom on average, and a compound carries its elements' errors in proportion.", "The states at the Fermi level are averaged over about 0.1 eV.", "A label such as Y1 counts that element's sites, in the structure's order.", "The formation energy is relative to hcp Y (ferromagnetic in r²SCAN, unlike the real metal; the moments lower that metal by about 40 meV per Y atom), ferromagnetic fcc Ni and diamond Si."], "structure": {"cell": {"a": 10.343, "b": 4.056, "c": 7.907, "beta": 105.85}, "sites": [["Y", "2a", 0, 0, 0], ["Y", "4i", 0.3779, 0, 0.3069], ["Ni", "4i", 0.3138, 0, 0.6441], ["Si", "4i", 0.0984, 0, 0.4102], ["Si", "4i", 0.2824, 0, 0.9258]], "relaxed_in": "r²SCAN", "before_relaxation": {"source": "a calculated one from the Alexandria database", "space_group": "C2/m", "cell": {"a": 10.341, "b": 4.082, "c": 7.949, "beta": 106.14}, "sites": [["Y", "2a", 0, 0, 0], ["Y", "4i", 0.3769, 0, 0.3064], ["Ni", "4i", 0.3163, 0, 0.6469], ["Si", "4i", 0.0974, 0, 0.4109], ["Si", "4i", 0.2827, 0, 0.9267]]}}, "values": {"formation_energy_eV_per_atom": -0.83, "energy_above_hull_meV_per_atom": 62, "cohesive_energy_eV_per_atom": 5.31, "band_gap_eV": 0.0, "states_at_fermi_level_per_eV_per_atom": 0.5, "unenhanced_sommerfeld_coefficient_mJ_per_K2_per_mol_of_atoms": 1.18, "density_g_per_cm3": 5.17, "volume_Å3_per_atom": 17.73, "magnetic_order": "none", "dimensions_of_bonding": 3, "is_polar": false, "nearest_neighbours_Å": {"Ni–Si": 2.31, "Y–Si": 2.9}, "neighbours": {"Y1": "8 Si (4 at 2.97, 2 at 3.12 and 2 at 3.13 Å), 4 Ni at 3.57 Å and 4 Y at 3.64 Å", "Y2": "8 Si at 2.90 to 3.21 Å, 4 Ni (1 at 2.92, 2 at 2.94 and 1 at 3.10 Å) and 3 Y (1 at 3.39 and 2 at 3.64 Å)", "Ni": "4 Si (2 at 2.31, 1 at 2.34 and 1 at 2.48 Å), 4 Y (1 at 2.92, 2 at 2.94 and 1 at 3.10 Å) and 2 Ni at 3.07 Å", "Si1": "3 Ni (2 at 2.31 and 1 at 2.48 Å), 1 Si at 2.78 Å and 6 Y at 2.98 to 3.21 Å", "Si2": "1 Ni at 2.34 Å, 2 Si at 2.52 Å and 6 Y at 2.90 to 3.13 Å"}, "lowest_mixture_of_other_formulas": [{"formula": "Y3NiSi3", "space_group": "C2/m", "share_of_atoms": 0.389, "formation_energy_eV_per_atom": -0.897, "structure_is_from": "our own calculations"}, {"formula": "Y2NiSi3", "space_group": "P6/mmm", "share_of_atoms": 0.333, "formation_energy_eV_per_atom": -0.901, "structure_is_by_analogy": true}, {"formula": "YNi2Si2", "space_group": "I4/mmm", "share_of_atoms": 0.278, "formation_energy_eV_per_atom": -0.873, "structure_is_from": "the Materials Project"}], "energy_above_that_mixture_meV_per_atom": 62}, "notes_on_the_results": {"notes": ["Another structure of this formula, one built by analogy with a form of Y₃Ni₂Ga₄, in space group C2/m too but with its atoms arranged differently, lies 55 meV per atom below the crystal. That structure has a formation energy of −0.885 eV per atom and 18.4 Å³ per atom, and is listed with 9 atoms in its primitive cell. On its own mesh of k-points, that structure's gap is zero in r²SCAN.", "The relaxed crystal is itself among the listed phases, one from Alexandria.", "No lower state came from starting with parallel or opposed spins."]}, "run_times": {"relaxation_and_ground_state": ["The learned potential PET-OMat, first guess at the structure, which DFT may not use (9 atoms): 11 s on 4 vCPUs (AMD EPYC).", "r²SCAN single point, 3 runs (9 atoms): from 11 s to 12 s (both of those: 240 k-points, light settings) on 4 vCPUs (Intel Xeon), summing to 35 s.", "r²SCAN single point, 9 runs: from 5 s (9 atoms, 240 k-points, spin-polarised, light settings) to 33 s (18 atoms, 120 k-points, spin-polarised, light settings) on 16 vCPUs, summing to 2.1 min.", "r²SCAN relaxation (9 atoms, 240 k-points, 9 steps): 20 s on 16 vCPUs (Intel Xeon).", "r²SCAN single point with band energies (9 atoms, 288 k-points, bands at 369 k-points): 8 s on 16 vCPUs (AMD EPYC).", "Together these used 45 vCPU-minutes."]}}